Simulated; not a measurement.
{"formula": "Cu2AsCl6", "space_group": "C2/c", "property": "relaxed structure and formation energy", "method": {"name": "r²SCAN+U+rVV10 (U = 3 eV on Cu)", "program": "dft", "known_error": "On oxides, oxysalts and halides of mono- and divalent Cu in our tests, each left out of the fit of its elements' energies, it missed measured formation enthalpies by 0.02 eV per atom on average. Its competing phases and elements may have used any of our builds. Put on one zero, their energies agreed within 0.13 meV per atom in nine of ten, but about one magnetic run in fifty ended in another state."}, "notes": ["The hull is built from a list of measured and predicted phases of these elements, in the same method. Most of those were relaxed by a learned potential and then loosely by DFT, which in a few left the potential's cell as it was.", "The energies of the metals with a U, and of O₂, F₂ and Cl₂, each have a shift that is fitted to measured formation enthalpies.", "A label such as Cl1 counts that element's sites, in the structure's order.", "The formation energy is relative to Cu's fitted energy, grey As and Cl₂'s fitted energy.", "Our list of phases has no other structure of this formula, so none was compared.", "r²SCAN+U+rVV10 can choose the wrong magnetic order, or give one to a crystal that really has none."], "caution": "Some of these results are doubtful; see the notes after them.", "structure": {"cell": {"a": 12.594, "b": 11.205, "c": 6.337, "beta": 107.2}, "sites": [["Cu", "8f", 0.203, 0.0711, 0.4053], ["As", "4e", 0, 0.3823, 0.25], ["Cl", "8f", 0.1108, 0.2546, 0.1523], ["Cl", "8f", 0.1291, 0.398, 0.6429], ["Cl", "8f", 0.1228, -0.0732, 1.1653]], "relaxed_in": "r²SCAN+U+rVV10 (U = 3 eV on Cu)", "before_relaxation": {"source": "a calculated one from the Alexandria database", "space_group": "C2/c", "cell": {"a": 14.126, "b": 12.795, "c": 7.059, "beta": 113.87}, "sites": [["Cu", "8f", 0.2245, 0.0314, 0.304], ["As", "4e", 0, 0.3945, 0.25], ["Cl", "8f", 0.1028, 0.2845, 0.1846], ["Cl", "8f", 0.1203, 0.4078, 0.6419], ["Cl", "8f", 0.1297, 0.011, 0.9666]]}}, "values": {"formation_energy_eV_per_atom": -0.685, "energy_above_hull_meV_per_atom": 91, "band_gap_eV": 0.0, "states_at_fermi_level_per_eV_per_atom": 0.36, "unenhanced_sommerfeld_coefficient_mJ_per_K2_per_mol_of_atoms": 0.84, "density_g_per_cm3": 3.22, "volume_Å3_per_atom": 23.73, "magnetic_order": "ferromagnetic", "kind_of_order_is_decided_in_this_method": false, "net_moment_μB_per_formula_unit": 1.0, "dimensions_of_bonding": 3, "is_polar": false, "nearest_neighbours_Å": {"Cu–Cl": 2.17, "As–Cl": 2.21}, "neighbours": {"Cu": "4 Cl (3 at 2.17 to 2.25 and 1 at 2.65 Å) [CuCl₄, with angles of 93 to 140°]", "As": "4 Cl (2 at 2.21 and 2 at 2.55 Å, the nearest two 99° apart)", "Cl1": "1 As at 2.21 Å and 1 Cu at 2.65 Å (As–Cl–Cu 122°)", "Cl2": "1 Cu at 2.25 Å and 1 As at 2.55 Å (Cu–Cl–As 103°)", "Cl3": "2 Cu at 2.17 and 2.24 Å (107° apart)"}, "shortest_distances_of_other_pairs_Å": {"Cu–Cu": 3.55}, "lowest_mixture_of_other_formulas": [{"formula": "AsCl3", "space_group": "P2_12_12_1", "share_of_atoms": 0.444, "formation_energy_eV_per_atom": -0.821, "structure_is_from": "the Materials Project"}, {"formula": "CuCl2", "space_group": "C2/m", "share_of_atoms": 0.333, "formation_energy_eV_per_atom": -0.754, "structure_is_from": "the Materials Project"}, {"formula": "CuCl", "space_group": "F-43m", "share_of_atoms": 0.222, "formation_energy_eV_per_atom": -0.718, "structure_is_from": "the Materials Project"}], "energy_above_that_mixture_meV_per_atom": 91}, "notes_on_the_results": {"notes": ["DFT reaches this structure both by itself and after a learned potential has taken the relaxation's first steps. No distortion of lower symmetry was looked for, except any that an order of spins or orbitals brings, so the crystal may be unstable against one.", "The states at the Fermi level are averaged over about 0.1 eV. Its bands overlap so little that this average may be what gives it most of them, so they and the Sommerfeld coefficient are only rough.", "The crystal's relaxation moved far from the starting structure.", "Through its 4 Cl, Cu shares corners with 2 Cu (Cu–Cl–Cu 107°) and 2 As. Through its 4 Cl, As shares corners with 4 Cu.", "The crystal's strongest bonds, judged by their lengths, formed chains before its relaxation, and now form a three-dimensional network. A bond that joins them, Cu–Cl, has shortened from 3.60 to 2.65 Å.", "The magnetic order is undecided, since the lowest states are too close to rank with confidence.", "Occupations of the d shells' natural orbitals, out of 1 for each spin, with U = 3 eV on Cu: Cu, majority 1.00 × 2, 0.99 × 3 and minority 1.00, 0.99 × 3, 0.71.", "The electrons with a U may settle in several states, and this is the lowest that a search found in this cell.", "Any gap is under 0.05 eV, as the valence and conduction bands touch or nearly do.", "The crystal comes out as a metal with its U, which suits insulators: a U favours moments, and an order of charges or orbitals that would open a gap can be missed."]}, "run_times": {"relaxation_and_ground_state": ["The learned potential PET-MAD, first guess at the structure, which DFT may not use (18 atoms): 8 s on 4 vCPUs (AMD EPYC).", "r²SCAN+U+rVV10 single point, 24 runs: from 6 s (18 atoms, 18 k-points, spin-polarised) to 3.5 min (36 atoms, 30 k-points, spin-polarised, light settings) on 16 vCPUs, summing to 13 min.", "r²SCAN+U+rVV10 single point, 2 runs (18 atoms, 12 k-points, spin-polarised, light settings): 22 to 23 s each on 4 vCPUs (Intel Xeon).", "r²SCAN+U+rVV10 search for the lowest filling of the orbitals, 3 runs (18 atoms, spin-polarised, light settings): from 18 s (9 k-points) to 14 min (6 k-points) on 4 vCPUs, summing to 18 min.", "r²SCAN+U+rVV10 relaxation, 4 runs (18 atoms, spin-polarised): from 7 s (40 k-points, 2 steps) to 94 s (75 k-points, 20 steps) on 16 vCPUs, summing to 3.5 min.", "r²SCAN+U+rVV10 single point with band energies, 2 runs (18 atoms, 224 k-points, spin-polarised): 67 s (bands at 73 k-points) and 68 s (bands at 190 k-points) on 16 vCPUs (Intel Xeon).", "Together these used 6.4 vCPU-hours."]}}